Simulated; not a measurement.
{"formula": "NaZnHP2O7", "space_group": "P-1", "property": "lattice thermal conductivity", "of": {"temperature_K": 300}, "method": {"name": "the phonons' Boltzmann equation with three-phonon, four-phonon and isotope scattering, and wave-like tunnelling between branches, on forces from r²SCAN", "program": "The DFT code, phono3py 4.13 and FourPhonon 1.3, with our own scripts for the force constants", "known_error": "In our test of r²SCAN near 300 K on 7 crystals with such strongly damped phonons, it was typically a factor of 1.4 from the measured value, and mostly too low. None of those was a metal or a magnet, or held hydrogen."}, "notes": ["The conductivity is a mean over directions, for the perfect lattice as it is at 0 K, whether or not that survives to this temperature.", "The force constants were fitted to the forces in 142 randomly displaced supercells, with Born charges found by perturbation theory with r²SCAN.", "The strongest bonds set the cubic forces' share, which says little of a loosely held atom.", "The carriers' medians are weighted by the heat that each mode carries, and that of the free path needn't be the product of the other two. These medians follow whichever modes still carry the heat, so more scattering can raise them.", "Branches are counted from the lowest at each wavevector.", "The phonons' mesh has 245 wavevectors, and a listed mode's share of the heat is that of all its equivalent wavevectors together. The modes nearest Γ also stand for the longer waves that the mesh misses, so their shares, and those of the lowest frequencies, depend on the mesh. The four-phonon rates are sampled at random, so the lifetime and share of a mode that is scattered mostly that way can be far off.", "Tunnelling between branches is in the conductivity, and is left out of the shares of the heat and of the medians.", "Hydrogen's zero-point motion is large, and its effect on the force constants is left out. In our test, r²SCAN gave LiH 1.5 times its measured conductivity, and NaH 3 times a pressed pellet's.", "An element's sites are numbered in the order in which the structure lists them.", "Wavevectors q are in the reciprocal axes of the conventional cell.", "The remaining notes are on the crystal's structure and ground state.", "The gap in r²SCAN is typically 20 to 30% too narrow, by our tests."], "caution": "Some of these results are doubtful; see the notes after them.", "structure": {"cell": {"a": 6.483, "b": 6.523, "c": 6.687, "alpha": 66.48, "beta": 83.99, "gamma": 87.51}, "sites": [["Na", "2i", 0.159, 0.3118, 0.239], ["Zn", "2i", 0.3528, 0.7177, 0.3769], ["H", "2i", 0.2143, 0.5772, 0.7972], ["P", "2i", 0.1412, 0.2615, 0.7196], ["P", "2i", 0.3784, 0.8352, 0.8647], ["O", "2i", 0.0372, 0.7648, 0.3968], ["O", "2i", 0.0903, 0.3829, 0.8708], ["O", "2i", 0.2094, 0.0149, 0.8777], ["O", "2i", 0.2943, 0.7292, 0.7162], ["O", "2i", 0.3303, 0.3648, 0.554], ["O", "2i", 0.3823, 0.6626, 0.0948], ["O", "2i", 0.4207, 0.048, 0.2477]], "relaxed_in": "r²SCAN", "starting_structure": "a measured one from the Crystallography Open Database"}, "values": {"conductivity_W_per_m_K": 1.7, "conductivity_by_axis_W_per_m_K": {"a": 1.6, "b": 1.9, "c": 1.4}, "principal_conductivities_W_per_m_K": [1.4, 1.6, 2.0], "isotopically_pure_conductivity_W_per_m_K": 1.7, "conductivity_in_100_nm_grains_W_per_m_K": 1.5, "conductivity_by_axis_within_one_100_nm_grain_W_per_m_K": {"a": 1.4, "b": 1.7, "c": 1.3}, "frequency_below_which_heat_is_carried_in_100_nm_grains_cm-1": {"50%": 61, "90%": 289}, "percent_of_heat_by_the_lowest_three_branches_in_100_nm_grains": 66, "lattice_thermal_diffusivity_mm2_per_s": 0.7, "isochoric_heat_capacity_MJ_per_m3_K": 2.41, "heat_carriers": {"median_free_path_nm": 11, "median_speed_km_per_s": 3.0, "median_lifetime_ps": 3.2, "percent_of_heat_capacity_that_carries_half_the_heat": 0.6}, "frequency_below_which_heat_is_carried_cm-1": {"50%": 56, "90%": 244}, "percent_of_heat_by_frequency_cm-1": {"0 to 100": 74, "100 to 200": 14, "200 to 300": 5, "300 to 400": 1, "400 to 500": 1, "500 to 600": 3, "over 600": 2}, "percent_of_heat_by_branch": {"1": 25, "2": 31, "3": 16, "4": 1, "5": 1, "6": 1, "7 to 72": 25}, "modes_that_carry_the_most_heat": [{"branch": 1, "at": "q = (1/7, 0, 0)", "equivalent_wavevectors": 2, "frequency_cm-1": 22, "speed_km_per_s": 3.0, "lifetime_ps": 30, "percent_of_heat": 4.5}, {"branch": 1, "at": "q = (0, 1/7, 0)", "equivalent_wavevectors": 2, "frequency_cm-1": 27, "speed_km_per_s": 3.5, "lifetime_ps": 17, "percent_of_heat": 3.6}, {"branch": 2, "at": "q = (0, 1/7, 0)", "equivalent_wavevectors": 2, "frequency_cm-1": 29, "speed_km_per_s": 3.9, "lifetime_ps": 12, "percent_of_heat": 3.4}, {"branch": 3, "at": "q = (0, 1/7, 0)", "equivalent_wavevectors": 2, "frequency_cm-1": 43, "speed_km_per_s": 5.1, "lifetime_ps": 7.1, "percent_of_heat": 3.3}, {"branch": 2, "at": "q = (0, 0, 1/5)", "equivalent_wavevectors": 2, "frequency_cm-1": 36, "speed_km_per_s": 3.2, "lifetime_ps": 13, "percent_of_heat": 3.1}, {"branch": 2, "at": "q = (1/7, 0, 0)", "equivalent_wavevectors": 2, "frequency_cm-1": 28, "speed_km_per_s": 3.7, "lifetime_ps": 11, "percent_of_heat": 2.6}, {"branch": 3, "at": "q = (1/7, 0, 0)", "equivalent_wavevectors": 2, "frequency_cm-1": 43, "speed_km_per_s": 5.6, "lifetime_ps": 4.8, "percent_of_heat": 2.4}, {"branch": 1, "at": "q = (0, 1/7, 1/5)", "equivalent_wavevectors": 2, "frequency_cm-1": 34, "speed_km_per_s": 3.1, "lifetime_ps": 10, "percent_of_heat": 2.2}], "heat_capacity_weighted_anharmonic_linewidth_percent_of_frequency": 4.5, "cubic_forces_at_classical_thermal_displacements_percent_of_harmonic": 14, "four_phonon_percent_of_heat_carrying_phonons_scattering": 17, "tunnelling_percent_of_conductivity": 29}, "ground_state": {"method": "r²SCAN", "program": "dft", "energy_above_hull_meV_per_atom": 0, "magnetic_order": "none"}, "notes_on_the_results": {"notes": ["The direction of the lowest principal value lies 26° from c.", "The conductivity would be 17% higher without four-phonon scattering, and unchanged in the relaxation-time approximation.", "Our own correction for the longest sound waves, which phono3py's mesh samples poorly, gives 13% of the conductivity.", "The grains' walls are taken to scatter every phonon. The conductivity in grains includes 0.48 W/(m K) of tunnelling, which was calculated again with the walls' scattering added to the modes' widths. The values by axis within one grain include tunnelling.", "Tunnelling isn't calculated again for the mean values without four-phonon scattering and with one isotope of each element, but is held at 0.48 W/(m K).", "By the fitted force constants, the lowest optical mode at Γ is 85 cm⁻¹, with 84% of its kinetic energy on Na and 11% on Zn; and the lowest mode of the waves that double the cell, at q = (0, 0, 1/2), is 52 cm⁻¹, with 45% of its kinetic energy on O (12% on O4 and 12% on O3), 21% on P (14% on P2), 19% on Zn and 14% on Na. A mode can be low because its atoms are heavy, so these shares needn't show which atom is held most loosely.", "At 300 K its phonons are strongly damped. Heat then also shifts their frequencies, which is left out, and can change the value by a third or more.", "A separate calculation of its harmonic spectrum, by frozen waves, found no imaginary mode at its own wavevectors."]}, "run_times": {"this_property": ["Drawing of randomly displaced supercells: 4 s on 4 vCPUs (AMD EPYC).", "r²SCAN single point, 112 runs: from 5 s (96 atoms, 4 k-points) to 20 s (120 atoms, 2×2×2 k-mesh) on 16 vCPUs, summing to 18 min.", "r²SCAN single point, 34 runs: from 9 s to 17 s (both of those: 72 atoms, 4 k-points) on 4 vCPUs, summing to 7.2 min.", "r²SCAN DFPT permittivity and Born charges with their ground state (24 atoms, 48 k-points, further k-points of its own for the field's response): 25 s on 16 vCPUs (AMD EPYC).", "phono3py and FourPhonon, phonon Boltzmann transport with three-phonon scattering and randomly sampled four-phonon processes, after a fit of force constants to given forces (24 atoms, 245 three-phonon q-points): 26 min on 16 vCPUs (Intel Xeon).", "Together these used 12 vCPU-hours."]}}